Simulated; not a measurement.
{"formula": "Na2SnSiS4", "space_group": "Pmn2_1", "property": "band gap", "method": {"name": "HSE06, without phonons or spin–orbit coupling, but for the values that name the coupling", "program": "dft", "known_error": "In our tests on 150 semiconductors to which it gave 1 to 4 eV, HSE06 missed the measured gap by 0.3 eV on average, and was up to about 1 eV too narrow in ionic ones."}, "notes": ["The change that spin–orbit coupling makes to the gap is from HSE06 made self-consistent with it.", "Coordinates of k are in the reciprocal axes of the conventional cell."], "values": {"band_gap_eV": 2.86, "gap_type": "indirect", "valence_top_at": "zone-boundary point k = (0.5, 0.5, 0.5)", "conduction_bottom_at": "zone-boundary point k = (0, 0.5, 0)", "least_direct_gap_eV": 3.09, "least_direct_gap_at": "zone-boundary point k = (0.5, 0.5, 0.5)", "band_gap_with_spin_orbit_eV": 2.84, "least_direct_gap_with_spin_orbit_eV": 2.97}, "structure": {"cell": {"a": 9.347, "b": 7.005, "c": 5.858}, "sites": [["Na", "4b", 0.2399, 0.1793, 0], ["Sn", "2a", 0, 0.7337, 0.014], ["Si", "2a", 0, 0.3557, 0.5624], ["S", "2a", 0, 0.3843, 0.9288], ["S", "2a", 0, 0.6483, 0.4495], ["S", "4b", 0.1895, 0.2064, 0.4769]], "relaxed_in": "r²SCAN+rVV10", "starting_structure": "a calculated one from the Alexandria database"}, "ground_state": {"method": "r²SCAN+rVV10", "program": "dft", "energy_above_hull_meV_per_atom": 47, "band_gap_eV": 2.37, "band_gap_with_spin_orbit_eV": 2.36, "magnetic_order": "none"}, "run_times": {"this_property": ["HSE06 single point with band energies, 2 runs (16 atoms): 11 s (12 k-points, bands at 1 k-point) and 31 s (24 k-points, bands at 6 k-points) on 16 vCPUs.", "HSE06+SOC single point with band energies (16 atoms, 12 k-points, bands at 1 k-point): 92 s on 16 vCPUs (Intel Xeon).", "Together these used 36 vCPU-minutes."]}}